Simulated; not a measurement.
{"material": "In(101) on Si₃N₄(10−10) (β-silicon nitride structure)", "family": "metal films on covalent crystals", "design": {"metal": "In(101)", "substrate": "Si3N4(10-10)"}, "interface": "In(101) on Si₃N₄(10−10) (β-silicon nitride structure)", "metal_structure": "body-centred tetragonal", "model": "A clean film on a clean face, at 0 K. It is strained to a common cell with at least six of its atoms to a layer, and never to a smaller one or a multiple of that, even where the two lattices match, so it usually meets the face at many different sites. The work of adhesion is the work to part them, or twice the metal's surface energy if that is less. The contact angle follows from it by the Young–Dupré equation.", "method": "r²SCAN+rVV10 with PAW at 450 eV, in the DFT code. The learned potential PET-MAD searched for the face's reconstruction and the film's placing, and DFT relaxed the lowest that it found, with the ceramic's lower half held and the film's outer layers rigid. There is no dipole correction. Each material's crystal and surface energy, and an insulator's band edges, were calculated once beforehand, and aren't among this design's timed runs.", "check_against_measurements": {"summary": "This method failed its check. The work of adhesion was compared with published wetting, mostly read at second hand. Nearly all is of liquid drops, whose works were divided by 0.78, the median ratio of the liquids' measured tensions to the calculated surface energies. On 27 pairs, changes were 0.65 J/m² off, where 0.45 was allowed and predicting none gives 0.61, and the values were 0.7 J/m² too high on average, perhaps because the measured faces were oxidised. Changes of metal on one crystal were 0.44 off, against 0.70, and changes of crystal 0.92, against 0.36. The angle was not scored, and the height and the barrier are unchecked. Only six of the listed crystals were compared, and no film of Sb, Bi or a compound.", "properties": {}}, "caution": "Some of these results are doubtful; see the notes after them.", "work_of_adhesion_J_per_m2": 1.03, "work_to_part_J_per_m2": 1.36, "work_to_part_before_sides_relax_J_per_m2": 2.01, "work_to_part_by_PET_MAD_J_per_m2": 1.03, "given_back_as_sides_relax_J_per_m2": {"film": 0.19, "ceramic": 0.45}, "contact_angle_degrees": 0, "metal_surface_energy_J_per_m2": 0.52, "ceramic_surface_energy_mean_of_both_faces_J_per_m2": 2.86, "first_layer_above_highest_ceramic_atom_angstrom": 2.23, "first_layer_to_nearest_ceramic_atom": {"In–Si": {"least_angstrom": 2.62, "mean_angstrom": 3.42, "film_atoms": 9, "film_atoms_near_the_least": 2, "near_means_within_angstrom": 0.35}, "In–N": {"least_angstrom": 2.26, "mean_angstrom": 3.15, "film_atoms": 9, "film_atoms_near_the_least": 3, "near_means_within_angstrom": 0.35}}, "in_the_top_angstrom_of_a_cell_of_the_bare_face": "3 N and 3 Si", "area_angstrom2": 88.2, "film_principal_strains": [0.0406, -0.0083], "angle_as_laid_between_film_shortest_in_plane_bond_and_face_shortest_repeat_degrees": 30.2, "k_mesh": [5, 2, 1], "electron_barrier_with_HSE06_edges_eV": 2.76, "ceramic_HSE06_gap_on_its_mesh_eV": 5.77, "barrier_range_over_the_middle_atoms_eV": 0.84, "barrier_definition": "The bulk's HSE06 conduction edge, lined up on the electrostatic potential at the slab's middle atoms, less the slab's r²SCAN+rVV10 Fermi level. The range is the span of those atoms' line-ups. That span is between single sites of a thin, relaxed slab, and isn't the mean's error. In 173 test designs the innermost atoms alone moved the mean by at most about 0.25 eV.", "bulk_HSE06_and_r2SCAN_edges_seconds_on_16_CPUs": 40, "structure_relaxed_by_PET_MAD": {"cell_angstrom": [[0.0, -5.808, 0.0], [15.19, -2.904, 0.0], [0.0, 0.0, 33.132]], "elements": ["Si", "Si", "Si", "Si", "N", "N", "N", "N", "N", "N", "N", "N", "N", "N", "N", "N", "Si", "Si", "Si", "Si", "Si", "Si", "Si", "Si", "N", "N", "N", "N", "N", "N", "N", "N", "Si", "Si", "Si", "Si", "Si", "Si", "Si", "Si", "N", "N", "N", "N", "N", "N", "N", "N", "N", "N", "N", "N", "Si", "Si", "Si", "Si", "Si", "Si", "Si", "Si", "N", "N", "N", "N", "N", "N", "N", "N", "N", "N", "N", "N", "Si", "Si", "Si", "Si", "Si", "Si", "Si", "Si", "N", "N", "N", "N", "N", "N", "N", "N", "Si", "Si", "Si", "Si", "Si", "Si", "Si", "Si", "N", "N", "N", "N", "N", "N", "N", "N", "N", "N", "N", "N", "Si", "Si", "Si", "Si", "In", "In", "In", "In", "In", "In", "In", "In", "In", "In", "In", "In", "In", "In", "In", "In", "In", "In", "In", "In", "In", "In", "In", "In", "In", "In", "In", "In", "In", "In", "In", "In", "In", "In", "In", "In"], "positions_angstrom": [[0.698, -5.082, 6.013], [0.698, -2.178, 6.013], [8.293, -5.082, 6.013], [8.293, -2.178, 6.013], [4.242, -3.631, 5.623], [4.242, -6.535, 5.623], [11.837, -3.631, 5.623], [11.837, -6.535, 5.623], [1.372, -3.63, 5.5], [1.372, -0.726, 5.5], [8.967, -3.63, 5.5], [8.967, -6.534, 5.5], [6.648, -5.082, 6.26], [6.648, -2.178, 6.26], [14.243, -5.082, 6.26], [14.243, -7.986, 6.26], [5.643, -3.63, 6.452], [5.643, -6.534, 6.452], [13.238, -3.63, 6.452], [13.238, -6.534, 6.452], [2.881, -3.63, 6.474], [2.881, -0.726, 6.474], [10.476, -3.63, 6.474], [10.476, -6.534, 6.474], [2.332, -5.082, 7.446], [2.332, -2.178, 7.446], [9.928, -5.082, 7.446], [9.928, -2.178, 7.446], [5.246, -3.63, 8.165], [5.246, -6.534, 8.165], [12.841, -3.63, 8.165], [12.841, -6.534, 8.165], [5.169, -5.082, 9.063], [5.169, -2.178, 9.063], [12.764, -5.082, 9.063], [12.764, -7.986, 9.063], [2.176, -5.082, 9.233], [2.176, -2.178, 9.233], [9.771, -5.082, 9.233], [9.771, -2.178, 9.233], [1.316, -3.63, 9.655], [1.316, -0.726, 9.655], [8.911, -3.63, 9.655], [8.911, -6.534, 9.655], [6.558, -5.082, 10.09], [6.558, -2.178, 10.09], [14.153, -5.082, 10.09], [14.153, -7.986, 10.09], [3.72, -5.082, 10.01], [3.72, -2.178, 10.01], [11.315, -5.082, 10.01], [11.315, -2.178, 10.01], [7.383, -3.63, 10.495], [7.383, -6.534, 10.495], [14.978, -3.63, 10.495], [14.978, -6.534, 10.495], [3.943, -5.078, 11.723], [3.944, -2.185, 11.722], [11.539, -5.081, 11.72], [11.538, -7.989, 11.721], [7.601, -3.628, 12.2], [7.624, -6.532, 12.248], [0.033, -0.725, 12.246], [-0.002, -3.628, 12.203], [4.773, -3.631, 12.178], [4.761, -6.536, 12.183], [12.371, -3.631, 12.161], [12.352, -6.535, 12.188], [2.413, -5.075, 12.546], [2.412, -2.19, 12.544], [10.009, -5.075, 12.541], [10.009, -2.188, 12.545], [1.533, -3.632, 12.963], [1.597, -0.73, 12.98], [9.134, -3.633, 12.96], [9.191, -6.535, 12.976], [6.182, -3.631, 13.18], [6.168, -6.536, 13.185], [13.764, -3.632, 13.176], [13.767, -6.535, 13.185], [6.117, -5.082, 14.115], [6.123, -2.179, 14.118], [13.701, -5.075, 14.112], [13.701, -7.996, 14.112], [1.188, -3.632, 14.666], [1.565, -0.735, 14.813], [8.797, -3.637, 14.664], [9.155, -6.533, 14.811], [1.054, -5.014, 15.696], [1.054, -2.257, 15.706], [8.645, -5.017, 15.703], [8.651, -2.247, 15.685], [5.777, -5.074, 15.811], [5.78, -2.191, 15.816], [13.374, -5.069, 15.813], [13.374, -7.996, 15.812], [4.878, -3.63, 16.191], [4.819, -6.538, 16.09], [12.465, -3.629, 16.197], [12.414, -6.533, 16.088], [2.509, -5.048, 16.678], [2.509, -2.222, 16.699], [10.095, -5.042, 16.703], [10.092, -2.216, 16.691], [7.254, -5.123, 16.606], [7.265, -2.16, 16.601], [14.853, -5.055, 16.612], [14.855, -8.004, 16.608], [3.423, -3.64, 17.122], [3.13, -0.734, 16.151], [11.007, -3.625, 17.133], [10.725, -6.531, 16.17], [7.399, -8.117, 18.826], [7.142, -10.995, 18.856], [11.991, -9.336, 19.584], [14.843, -9.427, 18.363], [17.45, -9.286, 19.947], [9.712, -6.592, 20.033], [13.014, -6.42, 19.707], [16.122, -6.387, 19.937], [19.538, -12.731, 19.606], [7.545, -5.472, 22.305], [9.132, -8.517, 22.322], [12.595, -8.283, 22.356], [15.893, -8.425, 22.448], [19.533, -8.458, 22.301], [11.087, -5.312, 22.333], [14.384, -11.216, 22.398], [17.954, -11.348, 22.342], [5.966, -8.315, 21.833], [5.958, -4.554, 24.933], [7.646, -7.458, 24.933], [11.021, -7.458, 24.933], [14.397, -7.458, 24.933], [17.772, -7.458, 24.933], [9.334, -10.362, 24.933], [12.709, -10.362, 24.933], [16.085, -10.362, 24.933], [19.46, -10.362, 24.933], [6.122, -6.584, 27.632], [7.81, -9.488, 27.632], [11.185, -9.488, 27.632], [14.561, -9.488, 27.632], [17.936, -9.488, 27.632], [9.498, -6.584, 27.632], [12.873, -6.584, 27.632], [16.249, -6.584, 27.632], [19.624, -12.392, 27.632]]}, "structure_relaxed_by_DFT": {"cell_angstrom": [[0.0, -5.808, 0.0], [15.19, -2.904, 0.0], [0.0, 0.0, 33.132]], "elements": ["Si", "Si", "Si", "Si", "N", "N", "N", "N", "N", "N", "N", "N", "N", "N", "N", "N", "Si", "Si", "Si", "Si", "Si", "Si", "Si", "Si", "N", "N", "N", "N", "N", "N", "N", "N", "Si", "Si", "Si", "Si", "Si", "Si", "Si", "Si", "N", "N", "N", "N", "N", "N", "N", "N", "N", "N", "N", "N", "Si", "Si", "Si", "Si", "Si", "Si", "Si", "Si", "N", "N", "N", "N", "N", "N", "N", "N", "N", "N", "N", "N", "Si", "Si", "Si", "Si", "Si", "Si", "Si", "Si", "N", "N", "N", "N", "N", "N", "N", "N", "Si", "Si", "Si", "Si", "Si", "Si", "Si", "Si", "N", "N", "N", "N", "N", "N", "N", "N", "N", "N", "N", "N", "Si", "Si", "Si", "Si", "In", "In", "In", "In", "In", "In", "In", "In", "In", "In", "In", "In", "In", "In", "In", "In", "In", "In", "In", "In", "In", "In", "In", "In", "In", "In", "In", "In", "In", "In", "In", "In", "In", "In", "In", "In"], "positions_angstrom": [[0.698, -5.082, 6.013], [0.698, -2.178, 6.013], [8.293, -5.082, 6.013], [8.293, -2.178, 6.013], [4.242, -3.631, 5.623], [4.242, -6.535, 5.623], [11.837, -3.631, 5.623], [11.837, -6.535, 5.623], [1.372, -3.63, 5.5], [1.372, -0.726, 5.5], [8.967, -3.63, 5.5], [8.967, -6.534, 5.5], [6.648, -5.082, 6.26], [6.648, -2.178, 6.26], [14.243, -5.082, 6.26], [14.243, -7.986, 6.26], [5.643, -3.63, 6.452], [5.643, -6.534, 6.452], [13.238, -3.63, 6.452], [13.238, -6.534, 6.452], [2.881, -3.63, 6.474], [2.881, -0.726, 6.474], [10.476, -3.63, 6.474], [10.476, -6.534, 6.474], [2.332, -5.082, 7.446], [2.332, -2.178, 7.446], [9.928, -5.082, 7.446], [9.928, -2.178, 7.446], [5.246, -3.63, 8.165], [5.246, -6.534, 8.165], [12.841, -3.63, 8.165], [12.841, -6.534, 8.165], [5.169, -5.082, 9.063], [5.169, -2.178, 9.063], [12.764, -5.082, 9.063], [12.764, -7.986, 9.063], [2.176, -5.082, 9.233], [2.176, -2.178, 9.233], [9.771, -5.082, 9.233], [9.771, -2.178, 9.233], [1.316, -3.63, 9.655], [1.316, -0.726, 9.655], [8.911, -3.63, 9.655], [8.911, -6.534, 9.655], [6.558, -5.082, 10.09], [6.558, -2.178, 10.09], [14.153, -5.082, 10.09], [14.153, -7.986, 10.09], [3.72, -5.082, 10.01], [3.72, -2.178, 10.01], [11.315, -5.082, 10.01], [11.315, -2.178, 10.01], [7.383, -3.63, 10.495], [7.383, -6.534, 10.495], [14.978, -3.63, 10.495], [14.978, -6.534, 10.495], [3.95, -5.078, 11.726], [3.951, -2.183, 11.726], [11.545, -5.081, 11.724], [11.544, -7.987, 11.725], [7.606, -3.63, 12.194], [7.624, -6.534, 12.234], [0.032, -0.727, 12.236], [0.004, -3.63, 12.196], [4.783, -3.631, 12.165], [4.775, -6.534, 12.17], [12.379, -3.63, 12.153], [12.367, -6.534, 12.173], [2.411, -5.078, 12.519], [2.411, -2.187, 12.516], [10.006, -5.076, 12.516], [10.006, -2.184, 12.519], [1.543, -3.631, 12.957], [1.596, -0.729, 12.976], [9.142, -3.631, 12.959], [9.188, -6.533, 12.973], [6.188, -3.63, 13.184], [6.175, -6.534, 13.19], [13.768, -3.63, 13.182], [13.776, -6.533, 13.189], [6.123, -5.081, 14.11], [6.125, -2.179, 14.109], [13.707, -5.074, 14.109], [13.706, -7.992, 14.107], [1.21, -3.631, 14.648], [1.553, -0.733, 14.776], [8.817, -3.634, 14.651], [9.128, -6.53, 14.769], [1.086, -5.02, 15.681], [1.084, -2.249, 15.691], [8.673, -5.025, 15.689], [8.676, -2.234, 15.673], [5.81, -5.067, 15.826], [5.811, -2.198, 15.824], [13.409, -5.062, 15.826], [13.409, -8.003, 15.824], [4.9, -3.63, 16.18], [4.86, -6.538, 16.091], [12.496, -3.629, 16.198], [12.458, -6.533, 16.092], [2.546, -5.043, 16.639], [2.547, -2.226, 16.658], [10.134, -5.036, 16.662], [10.129, -2.214, 16.651], [7.293, -5.121, 16.606], [7.298, -2.166, 16.595], [14.894, -5.056, 16.607], [14.896, -8.009, 16.599], [3.462, -3.638, 17.18], [3.179, -0.732, 16.184], [11.042, -3.619, 17.186], [10.778, -6.529, 16.21], [7.386, -8.116, 18.853], [7.17, -10.998, 18.885], [12.057, -9.334, 19.598], [14.88, -9.424, 18.396], [17.486, -9.344, 19.939], [9.787, -6.534, 19.951], [13.054, -6.408, 19.691], [16.138, -6.46, 19.83], [19.573, -12.799, 19.625], [7.56, -5.429, 22.233], [9.096, -8.453, 22.209], [12.594, -8.151, 22.317], [15.881, -8.395, 22.363], [19.555, -8.487, 22.268], [11.115, -5.204, 22.271], [14.417, -11.193, 22.317], [17.895, -11.399, 22.264], [5.975, -8.302, 21.91], [5.938, -4.571, 24.882], [7.626, -7.475, 24.882], [11.002, -7.475, 24.882], [14.377, -7.475, 24.882], [17.753, -7.475, 24.882], [9.314, -10.379, 24.882], [12.689, -10.379, 24.882], [16.065, -10.379, 24.882], [19.44, -10.379, 24.882], [6.102, -6.601, 27.581], [7.79, -9.505, 27.581], [11.166, -9.505, 27.581], [14.541, -9.505, 27.581], [17.917, -9.505, 27.581], [9.478, -6.601, 27.581], [12.853, -6.601, 27.581], [16.229, -6.601, 27.581], [19.604, -12.409, 27.581]]}, "work_of_adhesion_is_capped": "The calculated work to part is larger than the metal's own work of cohesion, so the work of adhesion is the latter. The work to part is the interface's, and a margin of under about 0.1 J/m² doesn't settle which would break first.", "notes_on_the_results": {"warnings": ["The first layer's atoms have moved sideways against one another by 0.9 Å in rms, so that layer has turned or rearranged under the rest of the film, and the results are for that structure. In PET-MAD this placing takes 1.03 J/m² to part, against a median of 0.39 for all 16.", "The first layer has been pulled out of shape. For 1 of its 9 In, the nearest atom of the film's other layers is 4.22 Å away, against 3.22 Å as it was laid. Parting the film just behind that layer wasn't calculated.", "The ceramic's top, from which the height is taken, is at its highest Si, and 0.50 Å above the bare face's. Of the atoms in its outer 1 Å, 3 of 12 Si have risen by 0.12 to 0.62 Å. The rest have kept their heights within 0.1 Å."]}, "run_times": ["search of a film's placings with PET-MAD (148 atoms): 238 s on 16 vCPUs (AMD EPYC).", "r²SCAN+rVV10 relaxation of a slab, 5 runs (36 to 148 atoms): 44 to 837 s each on 16 vCPUs (AMD EPYC, Intel Xeon).", "r²SCAN+rVV10 levels of a slab (148 atoms): 118 s on 16 vCPUs (Intel Xeon)."]}